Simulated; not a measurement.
{"subject": "α-Ga₂O₃ with Cl on 4.17% of the O sites (2.6×10²¹ cm⁻³)", "series": ["Dopants on 4.17% of the O sites of α-Ga₂O₃ (2.6×10²¹ cm⁻³)", "Cl on O in α-Ga₂O₃"], "host": {"name": "α-Ga₂O₃", "space_group": "R-3c", "conventional_vectors_ang": {"a": [4.986, 0.0, 0.0], "b": [-2.493, 4.318, 0.0], "c": [0.0, 0.0, 13.444]}, "about": "Its lattice was relaxed beforehand in our DFT code, with r²SCAN.", "conduction_edge_at": "Γ", "valence_edge_at": "0.45 of the way from Γ to X"}, "cell": {"about": "One neutral dopant in a periodic cell with the undoped lattice, so the dopants form an ordered array, all of them substitutional, with no pairs, clusters or compensating defects. It doesn't show whether so much can be dissolved, or how much of it would be active in a real sample. In particular, one neutral dopant can't form a negative DX centre by taking another's electron.", "formula": "Ga16O23Cl", "nearest_dopants_apart_ang": 7.3, "vectors_ang": [[0.0, -5.757, -4.481], [-4.986, -2.878, 4.481], [-4.986, 2.878, -4.481]]}, "structure": {"method": "r²SCAN in VASP 6.6.1 (our patched build), on a k-mesh of 4×4×4, shifted off Γ, with our own optimiser. PBEsol first relaxed 6 starts with no symmetry in a cell of 80 atoms: the dopant on its site, with its neighbours moved out or in, with a bond broken in either of two ways, and shaken. r²SCAN then relaxed the lowest few there, each with the symmetry that it nearly had, and the best once more with no symmetry and a bond stretched. The lowest, and up to three others that might be lower at this concentration, were then relaxed in this cell. A form with less symmetry is taken only if it's lower by about 0.03 eV. In r²SCAN, a dopant whose valence differs from the replaced atom's began with a moment, and unless one is given lost it, or was lower without it. A hybrid's own relaxation, which wasn't run, might trap a carrier that this leaves free.", "site": "O site, beside 4 Ga", "point_group": "2", "keeps_the_site's_symmetry": true, "dopant's_move_ang": 0.18, "bonds_ang": ["Ga 2.188", "Ga 2.188", "Ga 2.342", "Ga 2.342"], "the_replaced_atom's_bonds_ang": ["Ga 1.927", "Ga 1.927", "Ga 2.071", "Ga 2.071"], "atoms_near_the_dopant_ang": ["Cl 0.000 0.000 0.000", "Ga 0.954 -1.698 0.996", "Ga 0.955 1.698 -0.995", "Ga -1.769 0.013 -1.535", "Ga -1.769 -0.013 1.535", "O -2.421 -1.287 0.007", "O -2.421 1.287 -0.007", "O -0.697 1.442 -2.260", "O -0.697 -1.442 2.260", "O 1.599 0.191 -2.292", "O 1.599 -0.191 2.292", "O -0.931 -1.560 -2.247", "O -0.931 1.560 2.247", "O 2.562 -1.350 0.039", "O 2.562 1.350 -0.039", "O 0.054 -3.051 0.012", "O 0.054 3.051 -0.012", "Ga -1.670 -2.870 -0.811", "Ga -1.670 2.870 0.811", "Ga 0.811 -1.414 -3.054", "Ga 0.811 1.414 3.054", "Ga 3.308 -0.011 -1.423", "Ga 3.308 0.011 1.423"]}, "lattice_strain": {"method": "r²SCAN in VASP 6.6.1 (our patched build): the doped cell's stress, less the undoped cell's and corrected for the plane waves' cutoff and the forces left on its atoms, over the host's stiffness. This is the strain that would free the cell, to first order, averaged over the dopant's orientations. It includes the free carriers' own effect. The bands below are at the undoped lattice, and the gap's further change is the undoped host's under this strain, in r²SCAN.", "known_error": "Against measured lattices, for 17 dopants in Si, Ge, diamond, GaAs, GaSb and two oxides, the median error in the strain over the dopants' density was 0.25 Å³, or 9%, with every sign right, which passed our check. In those oxides, Nb's in SrTiO₃ was 1% too large, and Sn's in In₂O₃ 37% too small. It has no layered host.", "mean_linear_strain_percent": 1.54, "by_axis_percent": {"across c": 1.511, "along c": 1.597}, "linear_strain_over_the_dopants'_density_ang3": 5.94, "gap's_further_change_eV": -0.516}, "bands": {"method": "Each method is a self-consistent run in VASP 6.6.1 (our patched build) on the structure above, with a Gaussian smearing of 0.08 eV and no spin–orbit coupling. Our own script unfolds its orbitals by projecting them on the host's Bloch states. A doped cell's band edge is where most of the weight of the host's edge state has gone, so the dopant's own states may lie in the gap beyond it. Where the dopant splits degenerate states, an edge or valley is the mean of those that fold onto one k-point of the cell. Changes are from the same cell with no dopant, and an edge's own shift is against the mean potential at the cores of the host's atoms beyond the dopant's neighbours. A share on an atom is that of the weight within all the atoms' spheres. Carriers count as free where over half of their orbital (or 35%, if that gives a whole number of them) lies on the host's few states nearest the edge, or nearly all on its nearest dozen, and the edge itself holds some. Two filled orbitals that share one such state evenly count as one. The plane waves reach 430 eV, with the PAW files Cl_GW, Ga_d_GW and O_GW. The undoped host's Fermi surface for that many carriers comes from fine k-meshes of its primitive cell, in the same method, at 0 K, and gives the rigid bands' values. The unfolded band's shift and slope at one pair of k-points then give the values with the dopant, and those with the same carriers in a uniform background in its place. Those points lie away from the array's Bragg planes, on HSE06's surface for the nearest of 0.5, 1, 2 or 3 carriers in the cell. An ordered array also slows an orbital just by mixing in the host's states that it folds nearby, as a random alloy wouldn't. So the slope is divided by that which the same mixture of up to 14 of the nearest would have in the rigid bands. The Fermi level and the edges keep the array's repulsion between those states, except among nearly level ones, whose mean is taken. The optical mass is ne²/ε₀ωp², with ωp unscreened, so a measured plasma edge lies lower by about √ε∞. It has no enhancement by phonons. None of these functionals has the carriers' dynamical screening, which narrows a real doped crystal's gap, and only the hybrid has part of their exchange. The array folds host states near the conduction edge onto each other, and the dopant's self-consistent potential mixes them. The scattering potential is the root-mean-square matrix element between those that first become nearly level, about 1.91 eV from the edge and 0.86 Å⁻¹ apart, times the cell's volume. Where a second band is nearly level at the same wavevector, the mean includes the element with it too, which may be zero by symmetry. In the Born approximation the rate of scattering between them goes as its square. It isn't a mobility, and says nothing of scattering between other states. It's left out where the dopant mixes them strongly with further levels.", "known_error": "The masses missed our check against measured plasma energies: for 10 pairs of host and dopant, HSE06's median error was 32%, and the meta-GGAs' 19 to 34%. In HSE06, Mo in In₂O₃ got no mass, and counts as a miss. P in Ge was within 1%, Sn in In₂O₃ about 10% too light, C in GaAs 45% too heavy, and Nb in SrTiO₃ 65% too light. Two labs' masses for Al in ZnO themselves differ by a factor of 1.8. The rise of the absorption edge, or of the Fermi level over the valence edge, missed our check: for 10 donors in oxides and GaN, HSE06's was always above the measured one, by a median of 0.24 eV, or 82%, and the meta-GGAs' by 0.23 to 0.29 eV. It had the right order in 39 of the 41 pairs of one lab's samples that differ by over 0.05 eV. The gap's narrowing by carriers missed our check: for Si in β-Ga₂O₃ and Zn in GaAs, HSE06 gave only about 12% of that inferred from measurements, and the meta-GGAs about 5%. In our tests on F in ZnO and Al in Si, a cutoff of 620 eV with finer grids moved the meta-GGAs' change of gap, Fermi level and mass by at most 1%. For Al in 54 atoms of Si, a finer k-mesh moved HSE06's by 3%, 1% and under 1%. The array's shape matters. For 147 dopants in two shapes of cell, scaled to one concentration, r²SCAN's change of gap differed by a median of 0.012 eV (28% of it), and for one in ten by over 0.04 eV, or more than its own size. Between two shapes of cell, for 120 donors and acceptors in r²SCAN, the dopant's effect on the Fermi level differed by a median of 0.006 eV (2% of its depth), and for one in ten by over 0.04 eV (9%). Its effect on the mass differed by under 4% of the mass for nine in ten. ", "HSE06, a screened hybrid": {"k_mesh": "3×3×3, through Γ", "spin": "It was run without spin.", "outcome": "Each dopant gives 1 free electron to the host's conduction band, or 2.6×10²¹ cm⁻³.", "undoped_gap_eV": 4.616, "gap_change_eV": -0.165, "conduction_edge": {"shift_eV": -0.195, "weight_kept_percent": 97, "on_the_dopant_percent": 1.9}, "valence_edge": {"shift_eV": -0.03, "weight_kept_percent": 93, "on_the_dopant_percent": 4.2}, "free_electrons": {"with_the_dopant": {"fermi_level_above_the_conduction_edge_eV": 1.878, "fermi_level_above_the_valence_edge_eV": 6.329, "optical_mass_in_electron_masses": 0.506, "unscreened_plasma_energy_eV": 2.66}, "undoped_in_a_uniform_background": {"gap_change_eV": -0.249, "fermi_level_above_the_conduction_edge_eV": 1.926, "optical_mass_in_electron_masses": 0.491, "unscreened_plasma_energy_eV": 2.7}, "undoped_with_rigid_bands": {"fermi_level_above_the_conduction_edge_eV": 1.841, "optical_mass_in_electron_masses": 0.512, "optical_mass_by_axis": {"across c": 0.501, "along c": 0.538}, "unscreened_plasma_energy_eV": 2.64, "states_at_the_fermi_level_per_eV_cm3": 2.9e+21}}, "band_at_the_fermi_surface": {"slope_over_the_undoped_band's": 1.01, "with_only_the_seven_nearest_put_down_to_the_array": 1.01, "with_the_array's_own_slowing": 1.0, "weight_kept_percent": 96, "on_the_dopant_percent": 2.1, "mostly_in_its_shell": "p", "on_the_replaced_atom_when_undoped_percent": 2.0}, "scattering_potential_for_electrons_eV_ang3": 3.0}, "r²SCAN, a meta-GGA": {"k_mesh": "6×6×6, shifted off Γ", "spin": "It was run without spin.", "outcome": "Each dopant gives 1 free electron to the host's conduction band, or 2.6×10²¹ cm⁻³.", "undoped_gap_eV": 3.513, "gap_change_eV": 0.051, "conduction_edge": {"shift_eV": 0.021, "weight_kept_percent": 97, "on_the_dopant_percent": 1.8}, "valence_edge": {"shift_eV": -0.03, "weight_kept_percent": 93, "on_the_dopant_percent": 3.3}, "free_electrons": {"with_the_dopant": {"fermi_level_above_the_conduction_edge_eV": 1.761, "fermi_level_above_the_valence_edge_eV": 5.326, "optical_mass_in_electron_masses": 0.555, "unscreened_plasma_energy_eV": 2.54}, "undoped_in_a_uniform_background": {"gap_change_eV": -0.038, "fermi_level_above_the_conduction_edge_eV": 1.813, "optical_mass_in_electron_masses": 0.536, "unscreened_plasma_energy_eV": 2.58}, "undoped_with_rigid_bands": {"fermi_level_above_the_conduction_edge_eV": 1.804, "optical_mass_in_electron_masses": 0.537, "optical_mass_by_axis": {"across c": 0.525, "along c": 0.562}, "unscreened_plasma_energy_eV": 2.58, "states_at_the_fermi_level_per_eV_cm3": 3e+21}, "rigid_bands'_change_with_spin_orbit_coupling": {"fermi_level's_depth_eV": 0.0, "optical_mass_percent": 0}}, "band_at_the_fermi_surface": {"slope_over_the_undoped_band's": 0.97, "with_only_the_seven_nearest_put_down_to_the_array": 0.96, "with_the_array's_own_slowing": 0.95, "weight_kept_percent": 95, "on_the_dopant_percent": 2.1, "mostly_in_its_shell": "p", "on_the_replaced_atom_when_undoped_percent": 2.1}, "scattering_potential_for_electrons_eV_ang3": 3.0}, "TASK, a meta-GGA made for band gaps": {"k_mesh": "6×6×6, shifted off Γ", "spin": "It was run without spin.", "outcome": "Each dopant gives 1 free electron to the host's conduction band, or 2.6×10²¹ cm⁻³.", "undoped_gap_eV": 4.581, "gap_change_eV": 0.001, "conduction_edge": {"shift_eV": -0.027, "weight_kept_percent": 97, "on_the_dopant_percent": 1.8}, "valence_edge": {"shift_eV": -0.028, "weight_kept_percent": 93, "on_the_dopant_percent": 3.1}, "free_electrons": {"with_the_dopant": {"fermi_level_above_the_conduction_edge_eV": 1.681, "fermi_level_above_the_valence_edge_eV": 6.263, "optical_mass_in_electron_masses": 0.562, "unscreened_plasma_energy_eV": 2.52}, "undoped_in_a_uniform_background": {"gap_change_eV": -0.072, "fermi_level_above_the_conduction_edge_eV": 1.74, "optical_mass_in_electron_masses": 0.536, "unscreened_plasma_energy_eV": 2.58}, "undoped_with_rigid_bands": {"fermi_level_above_the_conduction_edge_eV": 1.726, "optical_mass_in_electron_masses": 0.539, "optical_mass_by_axis": {"across c": 0.526, "along c": 0.567}, "unscreened_plasma_energy_eV": 2.58, "states_at_the_fermi_level_per_eV_cm3": 3.1e+21}}, "band_at_the_fermi_surface": {"slope_over_the_undoped_band's": 0.96, "with_only_the_seven_nearest_put_down_to_the_array": 0.95, "with_the_array's_own_slowing": 0.94, "weight_kept_percent": 94, "on_the_dopant_percent": 2.2, "mostly_in_its_shell": "p", "on_the_replaced_atom_when_undoped_percent": 2.0}, "scattering_potential_for_electrons_eV_ang3": 5.0}, "LAK, a meta-GGA made for gaps and bonding": {"k_mesh": "6×6×6, shifted off Γ", "spin": "It was run without spin.", "outcome": "Each dopant gives 1 free electron to the host's conduction band, or 2.6×10²¹ cm⁻³.", "undoped_gap_eV": 3.833, "gap_change_eV": 0.069, "conduction_edge": {"shift_eV": 0.033, "weight_kept_percent": 97, "on_the_dopant_percent": 1.7}, "valence_edge": {"shift_eV": -0.036, "weight_kept_percent": 93, "on_the_dopant_percent": 2.7}, "free_electrons": {"with_the_dopant": {"fermi_level_above_the_conduction_edge_eV": 1.738, "fermi_level_above_the_valence_edge_eV": 5.639, "optical_mass_in_electron_masses": 0.551, "unscreened_plasma_energy_eV": 2.55}, "undoped_in_a_uniform_background": {"gap_change_eV": -0.03, "fermi_level_above_the_conduction_edge_eV": 1.792, "optical_mass_in_electron_masses": 0.532, "unscreened_plasma_energy_eV": 2.59}, "undoped_with_rigid_bands": {"fermi_level_above_the_conduction_edge_eV": 1.784, "optical_mass_in_electron_masses": 0.533, "optical_mass_by_axis": {"across c": 0.521, "along c": 0.558}, "unscreened_plasma_energy_eV": 2.59, "states_at_the_fermi_level_per_eV_cm3": 3e+21}}, "band_at_the_fermi_surface": {"slope_over_the_undoped_band's": 0.97, "with_only_the_seven_nearest_put_down_to_the_array": 0.96, "with_the_array's_own_slowing": 0.95, "weight_kept_percent": 95, "on_the_dopant_percent": 2.0, "mostly_in_its_shell": "p", "on_the_replaced_atom_when_undoped_percent": 2.0}, "scattering_potential_for_electrons_eV_ang3": 5.0}, "agreement": "The methods agree on the number of free carriers. At the undoped lattice the gap narrows in HSE06, and widens in r²SCAN and LAK, and changes by no more than 0.01 eV in TASK. Against the rigid bands', the optical mass changes by no more than 8% in HSE06, r²SCAN, TASK and LAK."}, "run_times": ["PBEsol relaxation of a doped cell in VASP, 6 runs (80 atoms): 215 to 499 s each on 8 vCPUs (AMD EPYC, Intel Xeon).", "r²SCAN relaxation of a doped cell in VASP, 2 runs (80 atoms): 2,513 to 3,522 s each on 32 vCPUs (AMD EPYC).", "r²SCAN relaxation of a doped cell in VASP (40 atoms): 1,222 s on 16 vCPUs (AMD EPYC).", "r²SCAN bands of the doped cell in VASP (40 atoms): 829 s on 32 vCPUs (AMD EPYC).", "r²SCAN stress of the doped cell in VASP (40 atoms): 1,436 s on 32 vCPUs (AMD EPYC).", "r²SCAN stress of the undoped cell in VASP (40 atoms): 767 s on 16 vCPUs (AMD EPYC).", "r²SCAN bands of the undoped cell in VASP (40 atoms): 551 s on 16 vCPUs (Intel Xeon).", "r²SCAN bands of the undoped cell with carriers in a uniform background in VASP (40 atoms): 601 s on 16 vCPUs (AMD EPYC).", "TASK bands of the doped cell in VASP (40 atoms): 1,264 s on 32 vCPUs (AMD EPYC).", "TASK bands of the undoped cell in VASP (40 atoms): 724 s on 16 vCPUs (AMD EPYC).", "TASK bands of the undoped cell with carriers in a uniform background in VASP (40 atoms): 618 s on 16 vCPUs (AMD EPYC).", "LAK bands of the doped cell in VASP (40 atoms): 865 s on 32 vCPUs (AMD EPYC).", "LAK bands of the undoped cell in VASP (40 atoms): 763 s on 16 vCPUs (AMD EPYC).", "LAK bands of the undoped cell with carriers in a uniform background in VASP (40 atoms): 635 s on 16 vCPUs (AMD EPYC).", "HSE06 bands of the doped cell in VASP (40 atoms): 7,424 s on 32 vCPUs (AMD EPYC).", "HSE06 bands of the undoped cell in VASP (40 atoms): 5,121 s on 32 vCPUs (AMD EPYC).", "HSE06 bands of the undoped cell with carriers in a uniform background in VASP (40 atoms): 4,682 s on 32 vCPUs (AMD EPYC)."]}